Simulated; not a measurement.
{"formula": "Ba4La3YTe8", "space_group": "R-3m", "property": "orbital make-up of the electronic states", "method": {"name": "r²SCAN+rVV10, with Löwdin's projections of the states", "program": "our DFT code", "known_error": "In our tests on 61 crystals, our DFT code and VASP agreed within 0.05 eV on a centre and 1 point on a share nine times in ten, but another choice of orbitals often changes a share by 10 to 60% of itself, and typically moves a centre by 0.1 eV, or by 0.3 for an early metal's d and 0.7 for a metal's p."}, "notes": ["Our DFT code projects the states on free atoms' orbitals, made orthogonal by Löwdin's method, and our own script averages over energy, so counts and shares are approximate.", "A shell's centre is the mean energy of the middle 80% of its filled states, over all its element's atoms, and its marks are the means around their 10% and 90% points. Its count includes its share of the bonds, so a formally empty shell has one too.", "Energies are from the Fermi level, and states are counted down to −12 eV, or −17 for Ba 5p, La 5d, Y 4d, Te 5s and Te 5p. A shell may have gaps between its marks, so its centre is a mean and needn't be a level. Weight in a distant band can pull a mark far out, and the centre too.", "Densities of states are of both spins, and are converged to about 5%, except beside narrow peaks and in dips. Those at the Fermi level are averaged over about 0.1 eV, so beside a steep edge they take in its tail.", "The rest of the states lies in shells that aren't named, such as most elements' outer s, or in no orbital, as between the atoms. Most metals' empty p shells aren't projected on, so their neighbours' counts and shares take in part of that weight.", "The empty d shell of Ba is projected on for the shares, and not for the counts.", "The d shells of Ba, La and Y are wide enough to take in part of the neighbours' states, so their weight in the filled states and at the Fermi level can be too high.", "The f shell of La is empty in the free atom, so its count is mixed in from other states, and its weight in the filled states and at the Fermi level depends much on the projection.", "These states are calculated without spin–orbit coupling, which would split Ba 5p and Te 5p."], "values": {"filled_shells": {"Ba 5p": {"electrons_per_atom": 6.0, "centre_eV": -14.65, "lower_mark_eV": -14.9, "upper_mark_eV": -13.9}, "La 5d": {"electrons_per_atom": 2.2, "centre_eV": null, "lower_mark_eV": null, "upper_mark_eV": -0.2}, "La 4f": {"electrons_per_atom": 0.2, "centre_eV": -2.49, "lower_mark_eV": -4.3, "upper_mark_eV": -0.1}, "Y 4d": {"electrons_per_atom": 2.0, "centre_eV": null, "lower_mark_eV": null, "upper_mark_eV": -0.2}, "Te 5s": {"electrons_per_atom": 1.7, "centre_eV": -11.99, "lower_mark_eV": -12.8, "upper_mark_eV": -11.7}, "Te 5p": {"electrons_per_atom": 4.9, "centre_eV": -3.72, "lower_mark_eV": -4.7, "upper_mark_eV": -3.0}}, "states_at_the_fermi_level_per_eV_per_atom": 0.48, "mean_states_per_eV_per_atom_in_ranges_from_the_fermi_level": {"−1.5 to 0 eV": 0.17, "−0.3 to 0 eV": 0.42, "0 to 0.3 eV": 0.52, "0 to 1.5 eV": 2.04}, "shares_at_the_fermi_level_percent": {"La 5d": 40, "Ba 5d": 27, "Y 4d": 13, "La 4f": 7, "Te 5p": 6, "the rest": 6}, "states_at_the_fermi_level_per_eV_per_atom_of_its_element": {"Ba 5d": 0.52, "La 5d": 1.02, "La 4f": 0.17, "Y 4d": 1.02, "Te 5s": 0.003, "Te 5p": 0.061}}, "structure": {"cell": {"a": 9.325, "c": 23.56}, "sites": [["Ba", "3a", 0, 0, 0], ["Ba", "9e", 0.5, 0, 0], ["La", "9d", 0.5, 0, 0.5], ["Y", "3b", 0, 0, 0.5], ["Te", "6c", 0, 0, 0.2437], ["Te", "18h", 0.1623, 0.8377, 0.5751]], "relaxed_in": "r²SCAN+rVV10", "starting_structure": "a calculated one from the Alexandria database"}, "ground_state": {"method": "r²SCAN+rVV10", "program": "our DFT code", "energy_above_hull_meV_per_atom": 32, "magnetic_order": "none"}, "notes_on_the_results": {"notes": ["Part of La 5d lies far down, among the s bands, which pull its lower mark down to −8.9 eV, and can pull its centre too, which comes out at −3.20 eV, so neither is given as a value.", "Part of Y 4d lies far down, among the s bands, which pull its lower mark down to −8.7 eV, and can pull its centre too, which comes out at −3.20 eV, so neither is given as a value.", "Within 1.5 eV of the Fermi level the density of states, per eV and atom and averaged over about 0.1 eV, is highest (6.26) at +1.20 eV. It stays above half of that from +1.07 to +1.38 eV. Unaveraged, it is under 0.002, as in a gap or a very light band, from about −2.46 to −1.01 eV."]}, "run_times": {"this_property": ["Our DFT code, r²SCAN+rVV10 single point with density of states, 2 runs (16 atoms, 5×5×5 k-mesh, 9×9×9 k-mesh for the density of states): 37 to 71 s each on 16 vCPUs.", "Of these, the runs added for the analysis of the shells (methods run: r²SCAN+rVV10) used 9.9 vCPU-minutes.", "Of these, the runs added for the analysis of the Fermi level (methods run: r²SCAN+rVV10) used 19 vCPU-minutes.", "A calculation may also rest on runs that weren't added for it."]}}